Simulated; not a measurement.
{"formula": "Na7Al(CO3)2(HCO3)2F4", "space_group": "P-1", "property": "electric field gradients and quadrupole couplings", "method": {"name": "r²SCAN", "program": "dft", "known_error": "In our tests on 74 crystals, 83 quadrupole couplings of various elements lay typically 10% from the measured ones, and within 25% four times in five, though small ones can be far off."}, "notes": ["The gradients are for atoms at rest. Vzz is the tensor's principal value of largest size. A coupling is the size of eQVzz/h, for the isotope's tabulated quadrupole moment Q (Stone, IAEA, INDC(NDS)-0833, 2021). A site's number counts its element's sites in the structure's order.", "Our tests had no ²H. Where water or a CH₃, NH₃ or NH₄ group turns, a measured coupling is an average, and can be far smaller.", "The remaining notes are on the crystal's structure and ground state.", "The gap in r²SCAN is typically 20 to 30% too narrow, by our tests."], "caution": "Some of these results are doubtful; see the notes after them.", "values": {"sites": {"Na1": {"Vzz_1e21_V_per_m2": 1.38, "asymmetry": 0.4, "isotope": "23Na", "quadrupole_coupling_size_MHz": 3.48, "highest_NQR_line_MHz": 1.79}, "Na2": {"Vzz_1e21_V_per_m2": -1.28, "asymmetry": 0.4, "isotope": "23Na", "quadrupole_coupling_size_MHz": 3.21, "highest_NQR_line_MHz": 1.65}, "Na3": {"Vzz_1e21_V_per_m2": 1.8, "asymmetry": 0.44, "isotope": "23Na", "quadrupole_coupling_size_MHz": 4.53, "highest_NQR_line_MHz": 2.34}, "Na4": {"Vzz_1e21_V_per_m2": -0.58, "asymmetry": 0.86, "isotope": "23Na", "quadrupole_coupling_size_MHz": 1.47, "highest_NQR_line_MHz": 0.821}, "Na5": {"Vzz_1e21_V_per_m2": -0.84, "asymmetry": 0.94, "isotope": "23Na", "quadrupole_coupling_size_MHz": 2.1, "highest_NQR_line_MHz": 1.2}, "Al": {"Vzz_1e21_V_per_m2": -0.62, "asymmetry": 0.8, "Vzz_axis": "at 38° to its shortest bond (to F)", "isotope": "27Al", "quadrupole_coupling_size_MHz": 2.18, "highest_NQR_line_MHz": 0.597}, "H": {"Vzz_1e21_V_per_m2": 1.87, "asymmetry": 0.22, "isotope": "2H", "quadrupole_coupling_size_MHz": 0.129, "highest_NQR_line_MHz": 0.104}, "C1": {"Vzz_1e21_V_per_m2": 2.79, "asymmetry": 0.83}, "C2": {"Vzz_1e21_V_per_m2": 2.96, "asymmetry": 0.31}, "O1": {"Vzz_1e21_V_per_m2": 13.1, "asymmetry": 0.47, "isotope": "17O", "quadrupole_coupling_size_MHz": 8.11, "highest_NQR_line_MHz": 2.34}, "O2": {"Vzz_1e21_V_per_m2": 12.2, "asymmetry": 0.76, "isotope": "17O", "quadrupole_coupling_size_MHz": 7.56, "highest_NQR_line_MHz": 2.08}, "O3": {"Vzz_1e21_V_per_m2": -12.9, "asymmetry": 0.85, "isotope": "17O", "quadrupole_coupling_size_MHz": 8.0, "highest_NQR_line_MHz": 2.17}, "O4": {"Vzz_1e21_V_per_m2": 13.3, "asymmetry": 0.51, "isotope": "17O", "quadrupole_coupling_size_MHz": 8.23, "highest_NQR_line_MHz": 2.36}, "O5": {"Vzz_1e21_V_per_m2": -13.1, "asymmetry": 0.85, "isotope": "17O", "quadrupole_coupling_size_MHz": 8.09, "highest_NQR_line_MHz": 2.19}, "O6": {"Vzz_1e21_V_per_m2": -12.4, "asymmetry": 0.9, "isotope": "17O", "quadrupole_coupling_size_MHz": 7.7, "highest_NQR_line_MHz": 2.07}, "F1": {"Vzz_1e21_V_per_m2": 6.62, "asymmetry": 0.02}, "F2": {"Vzz_1e21_V_per_m2": 6.5, "asymmetry": 0.05}}}, "structure": {"cell": {"a": 6.418, "b": 6.602, "c": 8.791, "alpha": 80.32, "beta": 82.55, "gamma": 61.93}, "sites": [["Na", "1a", 0, 0, 0], ["Na", "1c", 0, 0.5, 0], ["Na", "1d", 0.5, 0, 0], ["Na", "2i", 0.3414, 0.3849, 0.6418], ["Na", "2i", 0.3417, 0.8813, 0.6439], ["Al", "1e", 0.5, 0.5, 0], ["H", "2i", -0.0026, 0.7636, 0.5075], ["C", "2i", 0.1754, 0.1126, 0.2998], ["C", "2i", 0.1845, 0.6119, 0.2851], ["O", "2i", 0.0291, 0.7662, 0.6184], ["O", "2i", 0.0273, 0.2591, 0.6615], ["O", "2i", 0.16, 0.132, 0.1568], ["O", "2i", 0.2164, 0.6082, 0.1354], ["O", "2i", 0.3534, 0.4946, 0.3733], ["O", "2i", 0.3596, 0.9929, 0.3732], ["F", "2i", 0.3596, 0.3921, 0.8916], ["F", "2i", 0.3661, 0.7864, 0.8935]], "relaxed_in": "r²SCAN", "starting_structure": "a measured one from the Crystallography Open Database"}, "ground_state": {"method": "r²SCAN", "program": "dft", "energy_above_hull_meV_per_atom": 0, "magnetic_order": "none"}, "notes_on_the_results": {"notes": ["By Löwdin's projections, Al's p orbital along the axis of Vzz holds 0.38 electrons, and the two across it 0.40 each on average. These counts move charge from anions to cations, so they compare only between sites with like neighbours, and to about 0.03 electron. In our tests an imbalance of under 0.2 electron followed the gradient poorly.", "Where the asymmetry is near 1, Vzz's sign and axis say little."]}, "run_times": {"this_property": ["r²SCAN single point with electric field gradients (30 atoms, 140 k-points): 15 s on 16 vCPUs (AMD EPYC).", "r²SCAN single point (30 atoms, 140 k-points): 31 s on 16 vCPUs (AMD EPYC).", "Together these used 12 vCPU-minutes."]}}